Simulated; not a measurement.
{"material": "amorphous SiO₂/largely crystalline HfO₂ with an oxide layer of 50% Ba and 50% Ta", "family": "dipole layers between amorphous silica and largely crystalline hafnia", "design": {"dopant": "Ta", "codopant": "Ba", "share": 50}, "added_cations_1e14_per_cm2": {"Ba": 3.63, "Ta": 3.63}, "method": "Learned potentials made this structure. NEP89 quenched the two films, and PET-MAD relaxed them, and then, with every mass set to 25 u, melted the middle of the stack at 5000 K, held it at 3200 K for 4.5 ps, cooled it to 1400 K in 9 ps and then to 100 K, and relaxed it. r²SCAN at 500 eV (PAW, Γ point, dipole correction) then relaxed it for up to 12 steps, towards 0.12 eV/Å. Atoms tagged 0 stayed where the potentials put them, and those tagged 2 moved as one body. The undoped stacks' and crystalline oxides' values were calculated beforehand in the DFT code, with the same PAW files. A threshold shift is the vacuum step of a blank, which is the same stack with a layer of HfO₂, less this stack's.", "check_against_measurements": "This method missed its check: for six elements, differences between mean shifts were 0.32 V off, where 0.25 was allowed and predicting no change gives 0.44. That supports a large change's direction, and not its size. The other quantities are unchecked. No measured shift was compared for Ba.", "limits": "There is no silicon channel, gate metal or fixed charge, and the layer was put at the interface by hand. The potentials have no explicit long-range electrostatics. PET-MAD's energies favour large dipoles more than r²SCAN's do, so it probably exaggerates differences between layers. The slab's free faces can set its gap. The melt's height is fixed by an assumed volume for each oxide, which the added thickness mostly repeats.", "note": "This is one small glass. Its step scatters from glass to glass by 0.6 to 1.2 V, depending on the layer, so only the mean of many is a prediction. A state's shares are as the DFT code divides it among the atoms, and another division would give other shares.", "zero_of_the_shifts": "The blank only adds HfO₂ to HfO₂, which should shift nothing, yet its vacuum step lies 0.26 ± 0.05 V from that of the stack with no layer, for an unknown cause. So the zero of these shifts is unsure by about that much, and those from the blank were mostly more negative than the measured ones.", "threshold_shift_of_all_cells_V": {"mean": -0.731, "standard_error": 0.082, "cells": 128, "mean_from_the_stack_with_no_layer": -0.466}, "r2SCAN": {"vacuum_step_hafnia_less_silica_eV": -0.833, "slab_gap_eV": 3.975, "highest_filled_state_shares": {"O": 0.95, "Si": 0.0, "Hf": 0.05, "Ta": 0.0, "Ba": 0.0}, "lowest_empty_state_shares": {"O": 0.38, "Si": 0.01, "Hf": 0.13, "Ta": 0.41, "Ba": 0.06}, "threshold_shift_V": -1.025, "largest_force_left_eV_per_angstrom": 0.303, "dopants": {"Ba": {"effective_coordination_number": 5.66, "oxygen_bond_angstrom": 2.751, "share_of_its_oxygens_on_Si": 0.39, "share_of_its_oxygens_on_Hf": 0.52}, "Ta": {"effective_coordination_number": 5.02, "oxygen_bond_angstrom": 1.95, "share_of_its_oxygens_on_Si": 0.11, "share_of_its_oxygens_on_Hf": 0.74}}, "Si_O_Si_bridges": 47, "oxygens_on_one_Si": 3, "O_O_bonds": 0}, "structure_from_the_learned_potentials": {"cell_angstrom": [10.5, 10.5, 30.0], "elements": "O O Si O Si O O O O O Si Si O O O O O O O Si O O Si O O O O O Si O O O O Si O Si O Si O O Si O O O Si O O O Si O Si Si Si Si Si O O O O O O O O O Si Si Si Si O Si O Si Hf O O O Hf Hf O O O O O O Hf Hf O O O O O O O O O O O O O O O Hf Hf O O Hf Hf O O Hf Hf O O O Hf O O Hf Hf Hf O Hf O O O O O Hf O O Hf Hf O Hf O O O O Hf Hf O O Hf Hf O O O O O O O O O O Ta Ta O Ba Ta Ba Ba O O O Ta Ba", "tags": "0001001101111000001110110011010100000101011001001011111111001111100000001122122121212221211112212222221121111222212211221121211222112111121211121111111111111111111111", "positions_angstrom": [[3.497, 2.172, 6.419], [4.709, 10.22, 8.746], [0.591, 2.062, 8.781], [7.483, 2.594, 9.454], [2.102, 1.363, 6.43], [1.678, 7.81, 5.322], [0.656, 2.133, 10.394], [3.696, 4.082, 12.579], [9.574, 1.588, 8.438], [8.413, 0.557, 10.752], [6.892, 4.007, 9.862], [9.416, 5.22, 11.406], [5.684, 3.994, 10.934], [1.025, 2.388, 5.764], [9.637, 4.157, 6.512], [4.038, 8.484, 5.974], [7.383, 0.137, 8.388], [5.687, 0.768, 6.579], [3.558, 5.331, 10.186], [4.052, 3.971, 10.935], [10.302, 5.979, 10.306], [10.448, 8.305, 9.054], [4.354, 1.107, 9.792], [8.018, 4.71, 10.814], [1.365, 6.654, 7.702], [8.922, 6.267, 8.133], [8.254, 7.606, 10.381], [2.298, 7.661, 9.978], [2.509, 8.99, 6.08], [8.97, 9.117, 12.419], [2.26, 10.498, 5.554], [3.308, 0.168, 10.838], [4.19, 7.248, 8.35], [8.236, 1.189, 9.256], [9.948, 6.637, 5.787], [6.011, 10.142, 7.721], [7.526, 5.428, 6.093], [3.754, 6.932, 9.887], [5.747, 3.474, 6.494], [4.792, 9.521, 12.829], [4.978, 2.168, 7.034], [9.038, 6.368, 12.544], [10.119, 3.921, 12.072], [4.911, 2.234, 8.677], [9.001, 5.64, 6.641], [6.731, 7.692, 12.652], [5.216, 6.1, 6.454], [1.629, 1.094, 7.978], [0.356, 2.425, 11.939], [0.963, 3.523, 8.141], [5.086, 7.913, 12.61], [9.453, 7.08, 9.404], [4.389, 0.363, 12.035], [3.107, 2.802, 13.432], [8.212, 7.74, 12.016], [3.451, 2.576, 10.472], [4.691, 7.506, 11.071], [1.634, 2.535, 12.868], [6.573, 4.87, 8.547], [2.074, 9.091, 7.632], [10.285, 2.359, 19.645], [5.52, 1.034, 11.063], [9.972, 1.246, 12.601], [3.969, 1.403, 13.282], [8.717, 0.232, 12.316], [6.244, 4.941, 6.94], [4.938, 7.596, 6.982], [1.471, 7.997, 8.628], [6.199, 8.6, 7.254], [1.042, 6.544, 6.103], [1.518, 5.007, 5.819], [0.704, 3.779, 6.539], [9.859, 9.191, 20.502], [10.182, 10.483, 18.854], [6.337, 6.549, 22.863], [9.837, 4.026, 22.673], [6.347, 3.912, 20.53], [8.087, 5.434, 23.155], [8.082, 9.313, 24.609], [0.849, 0.514, 16.657], [6.337, 4.025, 22.672], [8.304, 0.072, 20.786], [2.836, 6.548, 22.865], [6.471, 7.64, 18.698], [4.586, 5.435, 23.155], [1.085, 0.186, 23.141], [8.09, 6.874, 24.675], [2.43, 2.278, 19.997], [9.836, 1.306, 22.855], [8.088, 2.83, 20.678], [8.113, 8.014, 20.69], [2.845, 5.754, 16.232], [4.693, 5.204, 21.045], [4.584, 9.314, 24.613], [4.586, 6.873, 24.678], [1.125, 4.903, 21.017], [6.334, 9.277, 22.66], [4.584, 4.06, 24.624], [9.836, 6.551, 22.853], [4.584, 1.618, 24.67], [9.837, 9.28, 22.658], [6.337, 8.024, 24.246], [6.763, 3.494, 17.238], [4.717, 2.754, 20.678], [2.836, 9.275, 22.659], [8.018, 6.595, 19.302], [9.801, 4.086, 20.561], [7.918, 4.717, 16.095], [4.302, 8.0, 20.302], [1.085, 5.434, 23.154], [9.837, 8.022, 24.24], [1.087, 4.06, 24.626], [1.086, 1.618, 24.672], [1.13, 7.927, 19.833], [2.836, 8.023, 24.246], [2.835, 1.301, 22.854], [0.96, 8.328, 16.794], [4.459, 1.235, 19.379], [9.836, 2.767, 24.253], [6.336, 2.767, 24.252], [1.088, 3.252, 17.258], [1.319, 1.51, 18.56], [8.085, 4.06, 24.628], [3.488, 2.087, 17.629], [2.834, 4.024, 22.67], [2.767, 10.404, 18.872], [8.221, 0.21, 17.34], [4.584, 0.185, 23.14], [1.081, 6.873, 24.676], [6.336, 1.301, 22.857], [8.417, 1.408, 19.234], [3.024, 4.099, 20.581], [8.086, 1.618, 24.674], [2.729, 9.168, 20.502], [1.016, 10.281, 21.096], [8.089, 5.328, 21.004], [9.426, 7.965, 18.316], [1.085, 9.313, 24.612], [0.617, 6.828, 18.114], [8.086, 0.188, 23.14], [8.75, 2.853, 17.664], [4.428, 10.487, 21.038], [6.038, 8.924, 20.285], [2.836, 2.767, 24.25], [5.789, 10.293, 18.912], [7.681, 0.638, 13.524], [4.966, 4.214, 16.704], [4.313, 7.143, 13.773], [2.868, 4.813, 18.667], [9.106, 9.57, 15.356], [2.993, 3.174, 14.986], [9.793, 5.413, 18.935], [6.792, 4.926, 18.774], [6.001, 9.595, 15.683], [9.823, 4.031, 16.496], [10.099, 9.673, 16.977], [9.892, 3.354, 14.845], [1.917, 6.059, 14.038], [3.051, 4.014, 16.943], [5.32, 6.884, 16.518], [3.518, 0.275, 15.849], [6.736, 1.947, 15.754], [0.124, 5.751, 16.404], [6.395, 2.282, 18.852], [7.445, 0.166, 15.547], [7.572, 3.413, 13.689]]}, "structure_after_r2SCAN": {"cell_angstrom": [10.5, 10.5, 30.0], "elements": "O O Si O Si O O O O O Si Si O O O O O O O Si O O Si O O O O O Si O O O O Si O Si O Si O O Si O O O Si O O O Si O Si Si Si Si Si O O O O O O O O O Si Si Si Si O Si O Si Hf O O O Hf Hf O O O O O O Hf Hf O O O O O O O O O O O O O O O Hf Hf O O Hf Hf O O Hf Hf O O O Hf O O Hf Hf Hf O Hf O O O O O Hf O O Hf Hf O Hf O O O O Hf Hf O O Hf Hf O O O O O O O O O O Ta Ta O Ba Ta Ba Ba O O O Ta Ba", "tags": "0001001101111000001110110011010100000101011001001011111111001111100000001122122121212221211112212222221121111222212211221121211222112111121211121111111111111111111111", "positions_angstrom": [[3.497, 2.172, 6.419], [4.709, 10.22, 8.746], [0.591, 2.062, 8.781], [7.475, 2.577, 9.46], [2.102, 1.363, 6.43], [1.678, 7.81, 5.322], [0.705, 2.096, 10.372], [3.658, 4.11, 12.44], [9.574, 1.588, 8.438], [8.442, 0.478, 10.694], [6.914, 4.005, 9.853], [9.483, 5.153, 11.381], [5.688, 3.999, 10.891], [1.025, 2.388, 5.764], [9.637, 4.157, 6.512], [4.038, 8.484, 5.974], [7.383, 0.137, 8.388], [5.687, 0.768, 6.579], [3.569, 5.335, 10.094], [4.057, 3.975, 10.834], [10.342, 5.93, 10.267], [10.448, 8.305, 9.054], [4.368, 1.105, 9.786], [8.08, 4.632, 10.801], [1.365, 6.654, 7.702], [8.922, 6.267, 8.133], [8.246, 7.511, 10.348], [2.31, 7.676, 9.973], [2.509, 8.99, 6.08], [9.18, 8.978, 12.259], [2.26, 10.498, 5.554], [3.365, 0.169, 10.867], [4.19, 7.248, 8.35], [8.236, 1.189, 9.256], [9.948, 6.637, 5.787], [6.011, 10.142, 7.721], [7.526, 5.428, 6.093], [3.765, 6.946, 9.887], [5.747, 3.474, 6.494], [4.885, 9.549, 12.826], [4.978, 2.168, 7.034], [9.085, 6.285, 12.513], [10.208, 3.854, 12.04], [4.911, 2.234, 8.677], [9.001, 5.64, 6.641], [6.809, 7.721, 12.604], [5.216, 6.1, 6.454], [1.629, 1.094, 7.978], [0.42, 2.343, 11.922], [0.963, 3.523, 8.141], [5.167, 7.924, 12.612], [9.481, 7.052, 9.399], [4.484, 0.384, 12.022], [3.162, 2.811, 13.303], [8.286, 7.653, 11.978], [3.451, 2.564, 10.413], [4.7, 7.495, 11.09], [1.727, 2.346, 12.798], [6.573, 4.87, 8.547], [2.074, 9.091, 7.632], [10.639, 1.954, 19.318], [5.576, 1.055, 11.018], [10.03, 1.133, 12.501], [4.108, 1.459, 13.256], [8.839, 0.067, 12.201], [6.244, 4.941, 6.94], [4.938, 7.596, 6.982], [1.471, 7.997, 8.628], [6.199, 8.6, 7.254], [1.042, 6.544, 6.103], [1.518, 5.007, 5.819], [0.704, 3.779, 6.539], [10.376, 8.83, 20.086], [10.585, 10.102, 18.484], [6.798, 6.191, 22.456], [10.298, 3.668, 22.266], [6.73, 3.682, 20.13], [8.547, 5.076, 22.748], [8.543, 8.955, 24.202], [1.181, 0.183, 16.332], [6.798, 3.667, 22.264], [8.776, -0.336, 20.459], [3.297, 6.191, 22.458], [7.183, 7.638, 18.341], [5.047, 5.077, 22.748], [1.546, -0.172, 22.734], [8.55, 6.516, 24.268], [2.904, 1.88, 19.563], [10.296, 0.948, 22.448], [8.398, 2.486, 20.304], [8.677, 7.614, 20.382], [2.796, 5.699, 16.396], [5.089, 4.895, 20.636], [5.045, 8.956, 24.206], [5.047, 6.515, 24.271], [1.535, 4.489, 20.634], [6.794, 8.919, 22.253], [5.045, 3.702, 24.217], [10.297, 6.194, 22.446], [5.045, 1.26, 24.263], [10.297, 8.922, 22.251], [6.798, 7.666, 23.839], [6.989, 3.38, 16.864], [5.127, 2.407, 20.449], [3.297, 8.917, 22.252], [8.561, 6.315, 18.89], [10.205, 3.707, 20.141], [8.231, 4.406, 15.698], [4.912, 7.791, 19.631], [1.546, 5.076, 22.747], [10.297, 7.664, 23.833], [1.548, 3.702, 24.219], [1.546, 1.26, 24.265], [1.714, 7.579, 19.305], [3.297, 7.665, 23.839], [3.296, 0.943, 22.447], [1.338, 8.019, 16.24], [4.884, 1.008, 19.068], [10.297, 2.41, 23.846], [6.796, 2.409, 23.845], [1.381, 2.956, 17.039], [1.614, 1.137, 18.227], [8.546, 3.702, 24.221], [3.881, 1.863, 17.176], [3.295, 3.667, 22.263], [3.313, 10.068, 18.406], [8.642, 0.026, 17.02], [5.045, -0.173, 22.732], [1.542, 6.515, 24.268], [6.796, 0.943, 22.45], [8.538, 1.038, 18.918], [3.429, 3.696, 20.252], [8.546, 1.26, 24.267], [3.245, 8.818, 20.039], [1.53, 9.92, 20.648], [8.52, 4.97, 20.568], [9.935, 7.674, 17.918], [1.545, 8.955, 24.205], [1.218, 6.411, 17.569], [8.546, -0.17, 22.733], [8.948, 2.692, 17.494], [4.891, 10.14, 20.615], [6.693, 8.708, 19.995], [3.297, 2.409, 23.842], [6.695, 10.361, 18.896], [7.763, 0.358, 13.377], [5.192, 4.156, 16.291], [4.397, 7.223, 13.809], [3.326, 4.488, 18.433], [9.285, 9.209, 15.1], [2.999, 3.389, 14.776], [10.3, 5.097, 18.546], [7.104, 4.855, 18.375], [6.204, 9.38, 15.694], [10.077, 3.673, 16.224], [10.423, 9.29, 16.63], [10.081, 2.808, 14.67], [2.064, 6.119, 14.03], [3.352, 3.689, 16.714], [5.287, 6.796, 16.984], [3.653, -0.321, 15.533], [6.987, 1.708, 15.565], [0.289, 5.418, 15.961], [6.561, 2.237, 18.476], [7.657, -0.099, 15.377], [7.748, 3.112, 13.475]]}, "run_times": ["melt and quench of 2 cells with the learned potential PET-MAD, 64 runs (166 atoms): 1,967 to 9,373 s each on 4 vCPUs (AMD EPYC, Intel Xeon).", "r²SCAN relaxation, 128 runs (166 atoms): 128 to 1,095 s each on 16 vCPUs (AMD EPYC, Intel Xeon).", "HSE06 single point, 4 runs (166 atoms): 546 to 1,048 s each on 16 vCPUs (AMD EPYC, Intel Xeon)."]}